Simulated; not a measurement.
{"formula": "DyOF", "space_group": "R-3m", "property": "point defect", "of": {"defect": "S on F's site"}, "method": {"name": "r²SCAN supercell at one k-point, searched from several starting structures in PBEsol, corrected for its size, and set against HSE06's band edges", "program": "VASP 6.6.1, with our DFT code for the band edges and the permittivity, and pydefect 0.10.1 for the correction", "known_error": "Twenty-four acceptors' levels were 0.26 eV from measured ones on average, and mostly too deep; formation energies were 0.5 eV off for Schottky and Frenkel pairs, nearly all in halides, and a like calculation of neutral oxygen vacancies was 0.8 eV off."}, "notes": ["Charges from +3 to −1 were calculated, in a supercell of 66 atoms whose images lie 10.0 Å apart. There, at one mean-value k-point, away from Γ, VASP relaxed 19 defect structures with PBEsol, and then, with r²SCAN, the best at each charge that the defect held. A relaxation stops, often at its first step in the second functional, once it is predicted to gain under 4 meV more in the first or 8 meV in the second, and that gain is counted. One that runs out of steps may have up to 50 meV left. The size correction (after Kumagai and Oba) uses a static permittivity of 11.8 to 12.5 by axis.", "Aligned by the mean electrostatic potential, HSE06's valence-band top lies 0.73 eV below r²SCAN's, and its conduction-band bottom 0.37 eV above r²SCAN's, whose gap is 5.56 eV with the supercell's settings. The 4f electrons of Dy are held in the core, so any band edge, level or trapping that they would bring is left out. Unless it is said below, a deep level stays put while those edges move, so its depth changes by that edge's shift.", "The remaining notes are on the crystal's structure and ground state.", "Dy is calculated as trivalent, with its 4f electrons held in the core, so their moment and levels are left out. Its PAW file is pslibrary's, regenerated with an added f projector that was set by agreement with VASP.", "The gap in r²SCAN is usually too narrow, but the 4f levels that are left out, above all Pr's and Tb's, can really lie inside a wide gap, and make the real one narrower still."], "caution": "Some of these results are doubtful; see the notes after them.", "values": {"host_band_gap_eV": 6.66, "stable_charges": [3, 1, -1], "further_charges_may_be_stable": true, "transition_levels": [{"charges": "+3/+1", "above_valence_band_eV": 1.78, "below_conduction_band_eV": 4.88}, {"charges": "+1/-1", "above_valence_band_eV": 2.39, "below_conduction_band_eV": 4.28}], "formation_energy_with_fermi_level_at_valence_band_top_eV": {"+3": -2.25, "+2": -0.01, "+1": 1.31, "0": 3.88, "-1": 6.08}, "formation_energy_with_fermi_level_in_mid_gap_eV": 2.75, "growth_for_these_energies": {"favours_the_defect": "most", "chemical_potentials_from_elements_at_0_K_eV": {"S": 0.0, "F": -3.88}, "in_equilibrium_with": ["elemental S", "solid Dy₂O₂S from the Materials Project"]}, "capture_of_a_carrier": {"charge_before": 0, "captures": "electron", "zero_phonon_line_eV": 4.46, "relaxation_energy_eV": 1.17, "mean_phonon_energy_meV": 50, "huang_rhys_factor": 23.4, "classical_barrier_to_nonradiative_capture_eV": 2.31, "emission_peak_if_radiative_eV": 3.29, "emission_width_at_300_K_eV": 0.66}}, "structure": {"cell": {"a": 3.789, "c": 18.845}, "sites": [["Dy", "6c", 0, 0, 0.2417], ["O", "6c", 0, 0, 0.1213], ["F", "6c", 0, 0, 0.3696]], "relaxed_in": "r²SCAN", "starting_structure": "a calculated one from the Materials Project"}, "ground_state": {"method": "r²SCAN", "program": "our DFT code", "energy_above_hull_meV_per_atom": 0, "magnetic_order_without_4f_moments": "none"}, "notes_on_the_results": {"notes": ["The level (+3/+1) takes more than one electron at once (negative U), and there the charge +2 lies 0.46 eV higher. The level (+1/−1) takes more than one electron at once (negative U), and there the charge 0 lies 0.18 eV higher.", "At a charge of −1, it has 4 Dy at 2.48 to 2.55 Å, 3 F at 2.74 Å and 3 O at 2.88 to 2.91 Å, where F had 4 Dy at 2.42 Å, 3 F at 2.58 Å and 3 O at 2.71 Å. At a charge of +1, it has 1 O at 1.72 Å, 2 Dy at 2.54 Å and 2 F at 2.54 to 2.57 Å, where F had 4 Dy at 2.42 Å, 3 F at 2.58 Å and 3 O at 2.71 Å (of which 2 Dy are now 3.02 to 4.12 Å away, 2 O are now 3.69 Å away and 1 F is now 3.83 Å away), and lies 1.7 Å off the site. At a charge of +3, it has 2 O at 1.63 Å, 1 Dy at 2.57 Å and 2 F at 2.76 Å, where F had 4 Dy at 2.42 Å, 3 F at 2.58 Å and 3 O at 2.71 Å (of which 3 Dy are now 2.68 to 2.82 Å away, 1 O is now 2.93 Å away and 1 F is now 2.78 Å away), and lies 0.4 Å off the site, and 2 O atoms have moved 0.7 to 1.0 Å towards the defect's site.", "At a charge of 0 the defect can capture an electron from the conduction-band bottom, which frees 4.46 eV. The atoms then move, by 3.0 amu^½ Å in mass-weighted distance, and give 1.17 eV to phonons, so the emission peaks at 3.29 eV. Of that relaxation, 0.42 eV is the correction for the cell's size, mostly for the ions' polarisation beyond it. The motion and its forces are only those within the cell. By the forces that set off that motion, the phonons' mean energy is 50 meV, and so the Huang–Rhys factor is 23. That makes the band 0.57 eV wide at half its height in the cold, and 0.66 eV at 300 K. The two states' parabolas cross 2.3 eV up, which is the classical barrier to capture without light. Any error in HSE06's gap passes into these energies. This capture is at the level (0/−1), 2.21 eV above the valence-band top and 4.46 eV below the conduction-band bottom. That isn't among the levels above, since the state at a charge of 0 misses being stable by 0.18 eV where it comes nearest. In that state, with one unpaired electron and 77% of the atoms' spin on one S and one O, it has 4 Dy at 2.56 to 2.65 Å, 3 O at 2.59 to 2.91 Å and 3 F at 2.70 to 2.73 Å, where F had 4 Dy at 2.42 Å, 3 F at 2.58 Å and 3 O at 2.71 Å. Stiff modes rule the phonons' mean energy, so the Huang–Rhys factor is a lower bound. The electron is taken from its band's edge, though by this method it first traps itself in this crystal, by perhaps 0.67 eV, which would lower the zero-phonon line by as much. In our tests in GaN, this method's emission peaks were 0.15 to 0.9 eV too low.", "F₂ and O₂ are taken as no richer than at 1000 K and 1 bar, and all else is at 0 K. With the Fermi level less than 0.75 eV above the valence-band top, or less than 0.58 eV below the conduction-band bottom, its energy is below zero, so it would form until it had pushed the Fermi level back.", "The size correction reaches 1.7 eV, so the energy at a charge of +3 is less sure. No charge more positive than +3 was calculated, though it may reach one, so a level may be missing, and the formation energy too high. Only the nearest neighbours are listed, so longer bonds may be left out. HSE06 often makes so wide a gap too narrow, by a few tenths of an eV or, in the widest, by over 2 eV, so levels may lie further from one edge or both than is given, and one just inside the true gap may be missed. The edges' error also passes into the formation energies of charged states, and of those with a shallow or localised carrier."]}, "run_times": {"this_property": ["Our DFT code, r²SCAN single point (6 atoms, 108 k-points): 5 s on 4 vCPUs (Intel Xeon).", "Our DFT code, HSE06 single point with band energies (6 atoms, 64 k-points, bands at 2 k-points): 18 s on 16 vCPUs (AMD EPYC).", "Our DFT code, r²SCAN single point with band energies (6 atoms, 256 k-points, bands at 4 k-points): 9 s on 4 vCPUs (AMD EPYC).", "Our DFT code, r²SCAN DFPT Γ-point phonons, permittivity and Born charges with their ground state (6 atoms, 108 k-points): 36 s on 4 vCPUs (AMD EPYC 9R45).", "pydefect, finite-size charge corrections, 22 runs: 2 to 3 s each on 4 vCPUs (AMD EPYC), summing to 51 s.", "Its runs, timed or not, include those on the perfect crystal, and any on an element, but not those behind its hull of competing phases."]}}